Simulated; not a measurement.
{"formula": "Ac2ZrN2S2", "space_group": "I4/mmm", "property": "spin–orbit splittings at the band edges", "method": {"name": "r²SCAN with spin–orbit coupling", "program": "dft", "known_error": "In our tests on 11 semiconductors with no atom heavier than tellurium, r²SCAN's split-off energies were typically 5% under the measured ones (in Carrier and Wei, arXiv:cond-mat/0403409), while its gaps are usually too narrow, and its spin splittings have had only one test against measurement (Sakano et al., arXiv:1205.3005)."}, "notes": ["The bands, and so the gap, were made self-consistent with spin–orbit coupling, with no atom moved.", "The crystal has an inversion, which with time reversal keeps every level twofold, so no band's spins are split.", "Coordinates of k are in the reciprocal axes of the conventional cell.", "The remaining notes are on the crystal's structure and ground state.", "The gap in r²SCAN is typically 20 to 30% too narrow, by our tests."], "caution": "Some of these results are doubtful; see the notes after them.", "values": {"r²SCAN_gap_without_the_coupling_eV": 1.29, "r²SCAN_gap_with_the_coupling_eV": 1.22, "valence_top_at": "Γ", "conduction_bottom_at": "zone-boundary point k = (0, 0, 1)", "valence_spin_splitting_meV": 0, "valence_spin_splitting_coefficient_α_eV_Å": 0, "conduction_spin_splitting_meV": 0, "conduction_spin_splitting_coefficient_α_eV_Å": 0}, "structure": {"cell": {"a": 4.342, "c": 15.209}, "sites": [["Ac", "4e", 0, 0, 0.3798], ["Zr", "2a", 0, 0, 0], ["N", "4c", 0, 0.5, 0], ["S", "4e", 0, 0, 0.1748]], "relaxed_in": "r²SCAN", "starting_structure": "a calculated one from the Alexandria database"}, "ground_state": {"method": "r²SCAN", "program": "dft", "energy_above_hull_meV_per_atom": 0, "magnetic_order": "none"}, "notes_on_the_results": {"notes": ["Without the coupling, the conduction edge at Γ has three levels within 191 meV. With it, the second pair of levels there lies 150 meV higher than the first, and the third 256 meV higher. The closest fit to one threefold level has a split-off energy of 129 meV, with the reverse of the coupling's sign in p orbitals. That doesn't count as a value, since they may be unrelated f levels of Ac.", "Without the coupling, the valence edge isn't a threefold level that lies clear of the other bands, so it gets no split-off energy."]}, "run_times": {"this_property": ["r²SCAN+SOC single point with band energies (7 atoms, 64 k-points, with a search for the band edges over many further k-points): 29 s on 16 vCPUs (AMD EPYC)."]}}